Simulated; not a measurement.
{"formula": "CoAuF6", "space_group": "P-1", "property": "band gap", "method": {"name": "HSE06, without phonons or spin–orbit coupling, but for the values that name the coupling", "program": "dft", "known_error": "In our tests on 44 magnetic insulators of 3d metals, HSE06 missed the measured gap, mostly an edge of absorption, by 0.7 eV on average, and was usually too wide."}, "notes": ["Whether the gap is direct is judged in the zone of the magnetic cell, which is twice as large as the crystal's primitive cell and folds its bands.", "Excitations within a partly filled d shell can absorb light far below this gap.", "That is with the moments along c, and is only an estimate, since a magnet's band edges may be other states in the two methods.", "The remaining notes are on the crystal's structure and ground state.", "r²SCAN+U+rVV10 can choose the wrong magnetic order, or give one to a crystal that really has none."], "structure": {"cell": {"a": 4.855, "b": 5.247, "c": 5.343, "alpha": 111.47, "beta": 91.17, "gamma": 121.39}, "sites": [["Co", "1a", 0, 0, 0], ["Au", "1f", 0.5, 0, 0.5], ["F", "2i", 0.081, 0.8152, 0.2465], ["F", "2i", 0.2455, 0.8499, 0.7507], ["F", "2i", 0.3731, 0.3923, 0.2036]], "relaxed_in": "r²SCAN+U+rVV10 (U = 2.3 eV on Co)", "starting_structure": "a calculated one from the Alexandria database"}, "values": {"band_gap_eV": 3.34, "gap_type": "indirect, but nearly direct", "least_direct_gap_eV": 3.36, "band_gap_with_spin_orbit_eV": 3.29, "sizes_of_the_largest_moments_within_atomic_spheres_μB": {"Co": 3.04, "F": 0.21}}, "ground_state": {"method": "r²SCAN+U+rVV10", "program": "dft", "energy_above_hull_meV_per_atom": 14, "band_gap_eV": 1.81, "band_gap_with_spin_orbit_eV": 1.75, "magnetic_order": "antiferromagnetic"}, "notes_on_the_results": {"notes": ["The gap with spin–orbit coupling is HSE06's, less the 0.05 eV that the coupling takes from the gap in r²SCAN+U+rVV10 on this structure."]}, "run_times": {"this_property": ["HSE06 single point with band energies (16 atoms, 36 k-points, bands at 6 k-points, spin-polarised): 54 s on 16 vCPUs (AMD EPYC)."]}}